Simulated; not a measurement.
{"formula": "Cr4Ru", "space_group": "I4/m", "property": "altermagnetism and spin splitting", "method": {"name": "r²SCAN", "program": "dft", "known_error": "Its classing of a given order agreed with a second analysis for all 137 antiferromagnets in our tests, so it is as sure as the calculated order and structure."}, "notes": ["The remaining notes are on the crystal's structure and ground state.", "r²SCAN puts the magnetic metals Cr, Fe and Co too low in energy beside many of their compounds, so one that has been made can seem unstable, most of all where that element is among its competing phases.", "r²SCAN can give a metal moments that are too large, or that the real one lacks, and can choose the wrong order."], "structure": {"cell": {"a": 6.645, "c": 2.944}, "sites": [["Cr", "8h", 0.1957, 0.3941, 0], ["Ru", "2a", 0, 0, 0]], "relaxed_in": "r²SCAN", "starting_structure": "a calculated one from the Alexandria database"}, "values": {"is_altermagnet": false, "largest_spin_moment_within_a_sphere_μB": 2.39, "best_other_order_less_best_altermagnet_meV_per_magnetic_atom": -290}, "ground_state": {"method": "r²SCAN", "program": "dft", "energy_above_hull_meV_per_atom": 81, "magnetic_order": "antiferromagnetic"}, "notes_on_the_results": {"notes": ["In the calculated order, spins are opposed in all of the Cr–Cr pairs at 2.52 Å and in all at 2.56 Å. The real crystal's pattern can be another.", "It isn't an altermagnet, since a translation takes one spin's atoms to the other's, which makes the two spins' bands the same at every k-point. Of the orders that were searched, the best altermagnet lies 290 meV per Cr higher. That compares the best order of each sort on the structure and k-points of the search's rougher runs, and so leaves out what each gains by relaxing."]}}